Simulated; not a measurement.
{"material": "amorphous Al₀.₇Y₀.₃O₁.₅ on 3C-SiC", "family": "amorphous insulators on silicon, germanium and other cubic channels", "design": {"channel": "3C-SiC", "host": "Al", "guest": "Y", "share": 0.3, "nitrogen": 0}, "what": "one periodic stack of amorphous Al₀.₇Y₀.₃O₁.₅ and 3C-SiC(001), with two interfaces", "formula": "Al25Y11C60O74Si70", "method": "A stack is periodic, with two abrupt interfaces on 3C-SiC(001), and has no native oxide, interlayer, hydrogen or fixed charge. Both of the channel's faces end in Si. The insulator has just enough extra anions to take the electrons of the faces' cut bonds. The insulator was melted and quenched between the faces by the learned potential PET-MAD, with every mass set to 25 u, under restraints that keep the channel whole, its back bonds free of anions, the anions apart and the film unpolarised. Then r²SCAN relaxed it for up to about eight steps at one k-point, with the channel's inner planes held, and lined up the two sides by the potentials at their atoms. The insulator's edges are medians over 6 cells of the glass alone, which PET-MAD quenched and r²SCAN relaxed. They are from PBE0 with 1/ε∞ of exact exchange, in one snapshot of PET-MAD's zero-point and 300 K vibrations. The channel's edges are HSE06's at r²SCAN's lattice, with the valence edge raised as spin–orbit coupling raises r²SCAN's. The code is our DFT code, but for the channel's lattice and spin–orbit shift and the glass's ε∞, which are VASP's.", "check_against_measurements": {"summary": "This method failed its check, against internal photoemission from one group on 12 channels and photoemission from seven groups on silicon. Between channels, a change in the insulator's conduction edge over the channel's valence edge was 0.68 eV off (root mean square), where 0.5 was allowed and predicting no change gives 0.70. A change of insulator was 0.69 eV off for electrons, against 0.64, and 0.87 for holes, against 0.92. Without silica, both were about twice as far off as predicting no change. Against internal photoemission, the conduction edges of insulators other than silica lay 0.5 eV too low on silicon, on average, and 0.5 eV too high on germanium. Barriers for holes were 0.7 eV too high on average, and Al₂O₃'s and HfO₂'s on silicon 0.9 to 2.3 eV too high. Nine of the alloy channels weren't compared, SiGe among them. The channel's gap, which the barrier for electrons subtracts, is unchecked, as are the density, the permittivity and the bonds.", "properties": {}}, "caveats": ["The potential feels no long-range field, and it sets where the ions near the interface end up, and so the interface's dipole. Melting eight pairs again in r²SCAN moved their mean barriers by up to 0.7 eV, and the standard errors leave that out.", "A stack has a gap if r²SCAN gives it over 0.3 eV at its one k-point. The others are averaged in, and the mean is unsound if they are the majority.", "By our own rule, a cell is partly crystallised if its cations' strongest Bragg peak is over half a perfect crystal's. Glassy ones have 0.15 to 0.4 of it, and some lie between.", "The hybrid's gaps of these glasses can miss those of real films by about 2 eV either way. Silica's is 9.9 eV against a measured 8.9 (Afanas'ev and Stesmans, 2000)."], "this_stack": {"electron_barrier_ev": 2.564, "hole_barrier_ev": 1.8, "r2scan_gap_at_one_k_point_ev": 2.363}, "mean_of_all_stacks": {"electron_barrier_ev": 2.552, "hole_barrier_ev": 1.806, "percent_with_a_gap": 100.0}, "partly_crystallised": false, "strongest_bragg_peak_of_the_cations": 0.27, "mean_atom_of_the_channel_faces": {"bonds_to_insulator_anions": 2.1, "bonds_to_insulator_cations": 0.0, "bonds_along_the_face": 0.0, "share_with_under_four_bonds": 0.0}, "largest_force_left_ev_angstrom": 0.039, "quench_ps": 14.1, "structure_from_learned_potential": {"lattice_angstrom": [[8.708, 4.354, 0.0], [-4.354, 8.708, 0.0], [0.0, 0.0, 30.406]], "sites_fractional": [["Si", 0.0264, 0.0033, 0.4349], ["Si", 0.3107, 0.1043, 0.4233], ["Si", 0.2274, 0.3945, 0.4342], ["Si", 0.5041, 0.5054, 0.4216], ["Si", 0.4011, 0.8016, 0.4202], ["Si", 0.673, 0.8987, 0.4338], ["Si", 0.592, 0.1999, 0.4256], ["Si", 0.8723, 0.3001, 0.4332], ["Si", 0.7784, 0.6011, 0.4319], ["Si", 0.1246, 0.6916, 0.4377], ["C", 0.2542, 0.2546, 0.3923], ["C", 0.3529, 0.9539, 0.3895], ["C", 0.4497, 0.6511, 0.388], ["C", 0.5473, 0.3495, 0.3907], ["C", 0.6445, 0.0474, 0.3938], ["C", 0.7449, 0.7551, 0.3963], ["C", 0.8425, 0.4523, 0.3958], ["C", 0.9503, 0.1502, 0.3982], ["C", 0.0531, 0.8435, 0.4], ["C", 0.1505, 0.5425, 0.3987], ["Si", 0.0971, 0.2025, 0.359], ["Si", 0.1966, 0.8986, 0.3579], ["Si", 0.2953, 0.597, 0.3571], ["Si", 0.3994, 0.3009, 0.3555], ["Si", 0.5028, 0.0008, 0.3555], ["Si", 0.6035, 0.7026, 0.3563], ["Si", 0.7011, 0.4003, 0.3569], ["Si", 0.8015, 0.0978, 0.3596], ["Si", 0.9, 0.8, 0.3611], ["Si", 0.998, 0.4989, 0.3606], ["C", 0.15, 0.05, 0.3222], ["C", 0.45, 0.15, 0.3222], ["C", 0.35, 0.45, 0.3222], ["C", 0.65, 0.55, 0.3222], ["C", 0.55, 0.85, 0.3222], ["C", 0.85, 0.95, 0.3222], ["C", 0.75, 0.25, 0.3222], ["C", 0.05, 0.35, 0.3222], ["C", 0.95, 0.65, 0.3222], ["C", 0.25, 0.75, 0.3222], ["Si", 0.0, 0.0, 0.2864], ["Si", 0.3, 0.1, 0.2864], ["Si", 0.2, 0.4, 0.2864], ["Si", 0.5, 0.5, 0.2864], ["Si", 0.4, 0.8, 0.2864], ["Si", 0.7, 0.9, 0.2864], ["Si", 0.6, 0.2, 0.2864], ["Si", 0.9, 0.3, 0.2864], ["Si", 0.8, 0.6, 0.2864], ["Si", 0.1, 0.7, 0.2864], ["C", 0.25, 0.25, 0.2506], ["C", 0.35, 0.95, 0.2506], ["C", 0.45, 0.65, 0.2506], ["C", 0.55, 0.35, 0.2506], ["C", 0.65, 0.05, 0.2506], ["C", 0.75, 0.75, 0.2506], ["C", 0.85, 0.45, 0.2506], ["C", 0.95, 0.15, 0.2506], ["C", 0.05, 0.85, 0.2506], ["C", 0.15, 0.55, 0.2506], ["Si", 0.1, 0.2, 0.2148], ["Si", 0.2, 0.9, 0.2148], ["Si", 0.3, 0.6, 0.2148], ["Si", 0.4, 0.3, 0.2148], ["Si", 0.5, 1.0, 0.2148], ["Si", 0.6, 0.7, 0.2148], ["Si", 0.7, 0.4, 0.2148], ["Si", 0.8, 0.1, 0.2148], ["Si", 0.9, 0.8, 0.2148], ["Si", 1.0, 0.5, 0.2148], ["C", 0.15, 0.05, 0.179], ["C", 0.45, 0.15, 0.179], ["C", 0.35, 0.45, 0.179], ["C", 0.65, 0.55, 0.179], ["C", 0.55, 0.85, 0.179], ["C", 0.85, 0.95, 0.179], ["C", 0.75, 0.25, 0.179], ["C", 0.05, 0.35, 0.179], ["C", 0.95, 0.65, 0.179], ["C", 0.25, 0.75, 0.179], ["Si", 0.0, 0.0, 0.1432], ["Si", 0.3, 0.1, 0.1432], ["Si", 0.2, 0.4, 0.1432], ["Si", 0.5, 0.5, 0.1432], ["Si", 0.4, 0.8, 0.1432], ["Si", 0.7, 0.9, 0.1432], ["Si", 0.6, 0.2, 0.1432], ["Si", 0.9, 0.3, 0.1432], ["Si", 0.8, 0.6, 0.1432], ["Si", 0.1, 0.7, 0.1432], ["C", 0.25, 0.25, 0.1074], ["C", 0.35, 0.95, 0.1074], ["C", 0.45, 0.65, 0.1074], ["C", 0.55, 0.35, 0.1074], ["C", 0.65, 0.05, 0.1074], ["C", 0.75, 0.75, 0.1074], ["C", 0.85, 0.45, 0.1074], ["C", 0.95, 0.15, 0.1074], ["C", 0.05, 0.85, 0.1074], ["C", 0.15, 0.55, 0.1074], ["Si", 0.1004, 0.202, 0.0734], ["Si", 0.2019, 0.8984, 0.0715], ["Si", 0.2975, 0.6016, 0.0694], ["Si", 0.3969, 0.3021, 0.0727], ["Si", 0.5019, 0.9984, 0.0717], ["Si", 0.6035, 0.7026, 0.0698], ["Si", 0.7003, 0.4032, 0.073], ["Si", 0.7984, 0.1042, 0.0737], ["Si", 0.897, 0.8015, 0.0701], ["Si", 0.0023, 0.5018, 0.0699], ["C", 0.1489, 0.0532, 0.0385], ["C", 0.4504, 0.1514, 0.0387], ["C", 0.3425, 0.4459, 0.0345], ["C", 0.6526, 0.548, 0.0352], ["C", 0.5597, 0.8551, 0.0315], ["C", 0.8485, 0.961, 0.0366], ["C", 0.7494, 0.254, 0.0382], ["C", 0.0534, 0.3469, 0.0358], ["C", 0.9478, 0.6523, 0.0295], ["C", 0.2547, 0.7553, 0.0321], ["Si", 0.9975, 0.0188, 0.0038], ["Si", 0.3009, 0.0966, 0.0054], ["Si", 0.2009, 0.3742, 0.9953], ["Si", 0.4966, 0.4964, 0.0029], ["Si", 0.4217, 0.8001, 0.9909], ["Si", 0.7018, 0.9426, 0.9979], ["Si", 0.5931, 0.2188, 0.0051], ["Si", 0.9023, 0.2942, 0.0038], ["Si", 0.7983, 0.5726, 0.9947], ["Si", 0.0976, 0.7306, 0.9975], ["Y", 0.7402, 0.0693, 0.8938], ["Al", 0.2416, 0.9783, 0.7725], ["O", 0.6297, 0.5485, 0.4534], ["O", 0.7226, 0.4748, 0.7789], ["O", 0.6782, 0.2533, 0.848], ["O", 0.0603, 0.5925, 0.7515], ["O", 0.3436, 0.2982, 0.7072], ["O", 0.3702, 0.4775, 0.4523], ["O", 0.0422, 0.8852, 0.9746], ["O", 0.8554, 0.5766, 0.6687], ["O", 0.9495, 0.4446, 0.8351], ["Al", 0.8016, 0.3495, 0.8143], ["O", 0.9113, 0.0255, 0.8605], ["Y", 0.2305, 0.5499, 0.7037], ["O", 0.7673, 0.8959, 0.951], ["O", 0.8581, 0.4253, 0.9736], ["Al", 0.6646, 0.7717, 0.9238], ["O", 0.4618, 0.8334, 0.6556], ["O", 0.3436, 0.1273, 0.633], ["O", 0.3576, 0.1042, 0.7926], ["O", 0.012, 0.7673, 0.8774], ["O", 0.1565, 0.337, 0.7745], ["Al", 0.4669, 0.7502, 0.7517], ["O", 0.6349, 0.7887, 0.7379], ["O", 0.8666, 0.8348, 0.6814], ["O", 0.184, 0.0541, 0.453], ["O", 0.7199, 0.9564, 0.4798], ["Al", 0.5644, 0.4382, 0.7521], ["O", 0.2774, 0.7608, 0.4531], ["O", 0.235, 0.1703, 0.5515], ["Al", 0.5243, 0.1714, 0.8213], ["O", 0.5484, 0.3551, 0.9763], ["O", 0.9436, 0.1541, 0.9751], ["O", 0.9649, 0.7127, 0.5907], ["O", 0.6333, 0.026, 0.8032], ["O", 0.9191, 0.3179, 0.7157], ["O", 0.8362, 0.2961, 0.641], ["O", 0.7131, 0.4293, 0.5674], ["Y", 0.8485, 0.692, 0.7375], ["Y", 0.0298, 0.1751, 0.5191], ["Al", 0.3493, 0.0433, 0.5789], ["O", 0.1188, 0.6221, 0.4871], ["O", 0.4384, 0.7787, 0.8108], ["Y", 0.3414, 0.6239, 0.5194], ["O", 0.1365, 0.6886, 0.9477], ["Al", 0.3673, 0.9542, 0.9105], ["O", 0.4864, 0.1464, 0.5428], ["O", 0.5262, 0.833, 0.4525], ["O", 0.4876, 0.0353, 0.871], ["O", 0.3289, 0.863, 0.7365], ["Al", 0.7993, 0.0386, 0.7777], ["Al", 0.1425, 0.7368, 0.6036], ["O", 0.8344, 0.1443, 0.5585], ["Y", 0.6635, 0.0111, 0.5438], ["Al", 0.8297, 0.3033, 0.5842], ["O", 0.2643, 0.229, 0.9763], ["Al", 0.8504, 0.7279, 0.635], ["O", 0.1969, 0.014, 0.9098], ["O", 0.9662, 0.9936, 0.4829], ["O", 0.6096, 0.3494, 0.704], ["O", 0.1608, 0.8736, 0.8117], ["Al", 0.9402, 0.4185, 0.6682], ["O", 0.1157, 0.427, 0.6567], ["O", 0.9548, 0.3463, 0.476], ["Al", 0.5231, 0.7804, 0.604], ["O", 0.7675, 0.0836, 0.7231], ["Y", 0.2659, 0.934, 0.6682], ["O", 0.4744, 0.3236, 0.7892], ["Y", 0.956, 0.5591, 0.5325], ["O", 0.4446, 0.3907, 0.6247], ["O", 0.7017, 0.8123, 0.6115], ["O", 0.445, 0.1621, 0.4546], ["O", 0.8857, 0.8773, 0.7848], ["O", 0.4484, 0.6321, 0.9767], ["Al", 0.5383, 0.4533, 0.5788], ["O", 0.6413, 0.0909, 0.9737], ["O", 0.6782, 0.8299, 0.8704], ["O", 0.0002, 0.363, 0.5678], ["O", 0.8677, 0.6457, 0.4727], ["O", 0.7447, 0.6331, 0.9482], ["Al", 0.3654, 0.2479, 0.5144], ["O", 0.1989, 0.592, 0.5719], ["Al", 0.7445, 0.2341, 0.6898], ["Y", 0.2241, 0.366, 0.5981], ["O", 0.8895, 0.198, 0.7909], ["O", 0.7227, 0.2476, 0.4545], ["O", 0.1816, 0.7199, 0.6602], ["O", 0.2993, 0.793, 0.8891], ["O", 0.1438, 0.4353, 0.9504], ["Al", 0.0864, 0.4908, 0.7984], ["O", 0.1347, 0.0827, 0.7393], ["O", 0.4974, 0.6299, 0.5746], ["O", 0.611, 0.1402, 0.6569], ["O", 0.2147, 0.9042, 0.5954], ["O", 0.4688, 0.9038, 0.5662], ["Al", 0.1262, 0.8507, 0.9152], ["O", 0.5031, 0.8393, 0.9404], ["O", 0.2144, 0.3112, 0.4809], ["O", 0.4045, 0.4107, 0.5381], ["Al", 0.5556, 0.8943, 0.8353], ["Y", 0.0558, 0.5446, 0.8966], ["Al", 0.023, 0.223, 0.7512], ["O", 0.4368, 0.574, 0.7415], ["Al", 0.9854, 0.8866, 0.8338], ["O", 0.1959, 0.5768, 0.8359], ["Y", 0.661, 0.9311, 0.6797], ["Al", 0.3216, 0.2591, 0.7623], ["O", 0.3453, 0.962, 0.9765], ["Al", 0.2705, 0.7431, 0.8358], ["Al", 0.4677, 0.2563, 0.6644]]}, "structure_after_r2scan": {"lattice_angstrom": [[8.708, 4.354, 0.0], [-4.354, 8.708, 0.0], [0.0, 0.0, 30.406]], "sites_fractional": [["Si", 0.0257, 0.9973, 0.4335], ["Si", 0.3096, 0.1025, 0.4231], ["Si", 0.2316, 0.3937, 0.4356], ["Si", 0.5128, 0.5075, 0.4233], ["Si", 0.3906, 0.7988, 0.4224], ["Si", 0.6691, 0.8945, 0.4334], ["Si", 0.5928, 0.1991, 0.4257], ["Si", 0.8743, 0.2983, 0.433], ["Si", 0.7924, 0.6022, 0.4274], ["Si", 0.1027, 0.6787, 0.4409], ["C", 0.2559, 0.2544, 0.3926], ["C", 0.3509, 0.9516, 0.3898], ["C", 0.4495, 0.6504, 0.3895], ["C", 0.5496, 0.3505, 0.3914], ["C", 0.6435, 0.0459, 0.3941], ["C", 0.7442, 0.7555, 0.3951], ["C", 0.8453, 0.4485, 0.3944], ["C", 0.9508, 0.1492, 0.3983], ["C", 0.0519, 0.8419, 0.3984], ["C", 0.1503, 0.5388, 0.3994], ["Si", 0.0984, 0.2023, 0.3593], ["Si", 0.1949, 0.8974, 0.3582], ["Si", 0.2953, 0.5961, 0.3584], ["Si", 0.4003, 0.3017, 0.3561], ["Si", 0.5007, 0.9993, 0.356], ["Si", 0.6009, 0.7026, 0.3566], ["Si", 0.7014, 0.3995, 0.3568], ["Si", 0.8011, 0.0974, 0.3599], ["Si", 0.9008, 0.8013, 0.3605], ["Si", 0.0008, 0.497, 0.3603], ["C", 0.15, 0.05, 0.3222], ["C", 0.45, 0.15, 0.3222], ["C", 0.35, 0.45, 0.3222], ["C", 0.65, 0.55, 0.3222], ["C", 0.55, 0.85, 0.3222], ["C", 0.85, 0.95, 0.3222], ["C", 0.75, 0.25, 0.3222], ["C", 0.05, 0.35, 0.3222], ["C", 0.95, 0.65, 0.3222], ["C", 0.25, 0.75, 0.3222], ["Si", 0.0, 0.0, 0.2864], ["Si", 0.3, 0.1, 0.2864], ["Si", 0.2, 0.4, 0.2864], ["Si", 0.5, 0.5, 0.2864], ["Si", 0.4, 0.8, 0.2864], ["Si", 0.7, 0.9, 0.2864], ["Si", 0.6, 0.2, 0.2864], ["Si", 0.9, 0.3, 0.2864], ["Si", 0.8, 0.6, 0.2864], ["Si", 0.1, 0.7, 0.2864], ["C", 0.25, 0.25, 0.2506], ["C", 0.35, 0.95, 0.2506], ["C", 0.45, 0.65, 0.2506], ["C", 0.55, 0.35, 0.2506], ["C", 0.65, 0.05, 0.2506], ["C", 0.75, 0.75, 0.2506], ["C", 0.85, 0.45, 0.2506], ["C", 0.95, 0.15, 0.2506], ["C", 0.05, 0.85, 0.2506], ["C", 0.15, 0.55, 0.2506], ["Si", 0.1, 0.2, 0.2148], ["Si", 0.2, 0.9, 0.2148], ["Si", 0.3, 0.6, 0.2148], ["Si", 0.4, 0.3, 0.2148], ["Si", 0.5, 1.0, 0.2148], ["Si", 0.6, 0.7, 0.2148], ["Si", 0.7, 0.4, 0.2148], ["Si", 0.8, 0.1, 0.2148], ["Si", 0.9, 0.8, 0.2148], ["Si", 1.0, 0.5, 0.2148], ["C", 0.15, 0.05, 0.179], ["C", 0.45, 0.15, 0.179], ["C", 0.35, 0.45, 0.179], ["C", 0.65, 0.55, 0.179], ["C", 0.55, 0.85, 0.179], ["C", 0.85, 0.95, 0.179], ["C", 0.75, 0.25, 0.179], ["C", 0.05, 0.35, 0.179], ["C", 0.95, 0.65, 0.179], ["C", 0.25, 0.75, 0.179], ["Si", 0.0, 0.0, 0.1432], ["Si", 0.3, 0.1, 0.1432], ["Si", 0.2, 0.4, 0.1432], ["Si", 0.5, 0.5, 0.1432], ["Si", 0.4, 0.8, 0.1432], ["Si", 0.7, 0.9, 0.1432], ["Si", 0.6, 0.2, 0.1432], ["Si", 0.9, 0.3, 0.1432], ["Si", 0.8, 0.6, 0.1432], ["Si", 0.1, 0.7, 0.1432], ["C", 0.25, 0.25, 0.1074], ["C", 0.35, 0.95, 0.1074], ["C", 0.45, 0.65, 0.1074], ["C", 0.55, 0.35, 0.1074], ["C", 0.65, 0.05, 0.1074], ["C", 0.75, 0.75, 0.1074], ["C", 0.85, 0.45, 0.1074], ["C", 0.95, 0.15, 0.1074], ["C", 0.05, 0.85, 0.1074], ["C", 0.15, 0.55, 0.1074], ["Si", 0.101, 0.2008, 0.0733], ["Si", 0.2015, 0.8972, 0.0714], ["Si", 0.2976, 0.6006, 0.0693], ["Si", 0.3972, 0.3006, 0.0724], ["Si", 0.5025, 0.9977, 0.0716], ["Si", 0.6035, 0.7015, 0.0698], ["Si", 0.7006, 0.4019, 0.0729], ["Si", 0.7987, 0.103, 0.0734], ["Si", 0.897, 0.8007, 0.0701], ["Si", 0.002, 0.5007, 0.0699], ["C", 0.1493, 0.0516, 0.0386], ["C", 0.4511, 0.1498, 0.0386], ["C", 0.3427, 0.4444, 0.0346], ["C", 0.6525, 0.5465, 0.0354], ["C", 0.56, 0.8539, 0.0319], ["C", 0.8488, 0.9594, 0.0366], ["C", 0.7496, 0.2525, 0.0382], ["C", 0.0537, 0.3455, 0.0362], ["C", 0.9469, 0.651, 0.0301], ["C", 0.2537, 0.7533, 0.0322], ["Si", 0.9983, 0.0164, 0.0039], ["Si", 0.3015, 0.0941, 0.0054], ["Si", 0.2015, 0.3715, 0.9957], ["Si", 0.4969, 0.4943, 0.0032], ["Si", 0.4213, 0.7986, 0.9915], ["Si", 0.702, 0.9395, 0.998], ["Si", 0.5941, 0.2162, 0.0048], ["Si", 0.9033, 0.2921, 0.0041], ["Si", 0.7984, 0.5705, 0.9952], ["Si", 0.0962, 0.7272, 0.998], ["Y", 0.7408, 0.0532, 0.8928], ["Al", 0.2421, 0.9543, 0.7722], ["O", 0.6475, 0.553, 0.4531], ["O", 0.7218, 0.4529, 0.779], ["O", 0.6769, 0.2335, 0.8477], ["O", 0.0609, 0.5678, 0.7523], ["O", 0.3445, 0.2719, 0.7073], ["O", 0.3794, 0.4733, 0.454], ["O", 0.042, 0.8818, 0.9751], ["O", 0.8569, 0.5499, 0.6687], ["O", 0.9485, 0.4237, 0.8356], ["Al", 0.8013, 0.3285, 0.8144], ["O", 0.9127, 0.0067, 0.8605], ["Y", 0.2304, 0.5267, 0.7043], ["O", 0.765, 0.8875, 0.9513], ["O", 0.8602, 0.4237, 0.9742], ["Al", 0.6617, 0.763, 0.9244], ["O", 0.4655, 0.813, 0.6557], ["O", 0.3425, 0.1068, 0.6317], ["O", 0.3585, 0.0798, 0.7921], ["O", 0.0103, 0.7514, 0.8776], ["O", 0.1572, 0.3141, 0.7754], ["Al", 0.4677, 0.7266, 0.7522], ["O", 0.6359, 0.7645, 0.7386], ["O", 0.8697, 0.8071, 0.6823], ["O", 0.181, 0.0545, 0.4524], ["O", 0.7251, 0.9378, 0.4799], ["Al", 0.5641, 0.4148, 0.7522], ["O", 0.2636, 0.7581, 0.454], ["O", 0.2365, 0.1484, 0.5501], ["Al", 0.5232, 0.1503, 0.8211], ["O", 0.5484, 0.3532, 0.9766], ["O", 0.9447, 0.1521, 0.9754], ["O", 0.9683, 0.6872, 0.5911], ["O", 0.6334, 0.0059, 0.8026], ["O", 0.9201, 0.2945, 0.7161], ["O", 0.8401, 0.269, 0.6411], ["O", 0.7145, 0.4062, 0.5685], ["Y", 0.8493, 0.6669, 0.7383], ["Y", 0.0328, 0.1617, 0.5171], ["Al", 0.3518, 0.0205, 0.5778], ["O", 0.1357, 0.5956, 0.4893], ["O", 0.438, 0.7574, 0.8113], ["Y", 0.3449, 0.6079, 0.5206], ["O", 0.1298, 0.68, 0.9485], ["Al", 0.3655, 0.9411, 0.9096], ["O", 0.4867, 0.1251, 0.5423], ["O", 0.5201, 0.8347, 0.4528], ["O", 0.4859, 0.0188, 0.8697], ["O", 0.3308, 0.8399, 0.7363], ["Al", 0.8, 0.0168, 0.7776], ["Al", 0.1454, 0.7119, 0.6043], ["O", 0.8384, 0.1261, 0.5571], ["Y", 0.6659, 0.9938, 0.5435], ["Al", 0.8331, 0.2822, 0.5843], ["O", 0.2642, 0.2262, 0.9767], ["Al", 0.8534, 0.7015, 0.6356], ["O", 0.1955, 0.0003, 0.9088], ["O", 0.9676, 0.9815, 0.4817], ["O", 0.6111, 0.3242, 0.7046], ["O", 0.161, 0.8508, 0.8118], ["Al", 0.9428, 0.3928, 0.6685], ["O", 0.1183, 0.4023, 0.6572], ["O", 0.9545, 0.3433, 0.4767], ["Al", 0.5281, 0.7597, 0.6044], ["O", 0.7721, 0.0593, 0.7228], ["Y", 0.2699, 0.9113, 0.6678], ["O", 0.4729, 0.3009, 0.789], ["Y", 0.9741, 0.5344, 0.5326], ["O", 0.4484, 0.3683, 0.6259], ["O", 0.7063, 0.7883, 0.6124], ["O", 0.4455, 0.1591, 0.4547], ["O", 0.8854, 0.8558, 0.7852], ["O", 0.4486, 0.6306, 0.9774], ["Al", 0.5409, 0.432, 0.58], ["O", 0.6425, 0.0875, 0.9737], ["O", 0.677, 0.8143, 0.8705], ["O", 0.0042, 0.3426, 0.5685], ["O", 0.9213, 0.6473, 0.4586], ["O", 0.7435, 0.6261, 0.9485], ["Al", 0.3679, 0.2317, 0.5141], ["O", 0.2006, 0.5663, 0.573], ["Al", 0.7464, 0.2096, 0.6899], ["Y", 0.2311, 0.3374, 0.5996], ["O", 0.8883, 0.1766, 0.7912], ["O", 0.7247, 0.2448, 0.4543], ["O", 0.1838, 0.6973, 0.6608], ["O", 0.2975, 0.7775, 0.8896], ["O", 0.1444, 0.4303, 0.9507], ["Al", 0.088, 0.4678, 0.7996], ["O", 0.1337, 0.06, 0.7404], ["O", 0.5009, 0.6082, 0.5761], ["O", 0.6115, 0.1152, 0.6574], ["O", 0.2186, 0.8783, 0.5949], ["O", 0.4731, 0.8814, 0.5661], ["Al", 0.1245, 0.8381, 0.9149], ["O", 0.5012, 0.8348, 0.9402], ["O", 0.2182, 0.3065, 0.4819], ["O", 0.4094, 0.3909, 0.5394], ["Al", 0.5547, 0.8757, 0.8349], ["Y", 0.0494, 0.5314, 0.8975], ["Al", 0.0232, 0.2003, 0.7519], ["O", 0.4373, 0.5506, 0.7416], ["Al", 0.9855, 0.8678, 0.8336], ["O", 0.1943, 0.5574, 0.8372], ["Y", 0.6656, 0.9055, 0.6804], ["Al", 0.3205, 0.2343, 0.7623], ["O", 0.3445, 0.9586, 0.9768], ["Al", 0.2708, 0.7222, 0.8367], ["Al", 0.471, 0.2332, 0.6653]]}, "definitions": "The barrier for holes is the channel's valence edge less the insulator's, and that for electrons is the insulator's conduction edge less the channel's. By our own rule, the glass's valence edge passes over one filled level for every 20 anions, which in oxides usually puts it 0.2 to 0.7 eV under the highest, and with nitrogen can put it further. Its conduction edge passes over up to as many empty levels that are spread over fewer than ten atoms.", "run_times": ["r²SCAN and HSE06 on the channel's crystal in our DFT code (8 atoms): 9 s on 16 vCPUs (AMD EPYC).", "melt, quench and vibrations of the glass with PET-MAD, 6 runs (115 atoms): 1,015 to 2,264 s each on 4 vCPUs (AMD EPYC, Intel Xeon).", "r²SCAN relaxation of the glass in our DFT code, 6 runs (115 atoms): 102 to 998 s each on 16 vCPUs (AMD EPYC, Intel Xeon).", "levels of the glass in our DFT code, once with HSE06 and twice with dielectric-dependent PBE0, 6 runs (115 atoms): 194 to 282 s each on 16 vCPUs (AMD EPYC, Intel Xeon).", "melt and quench of the insulator on the channel with PET-MAD, 10 runs (240 atoms): 453 to 1,575 s each on 16 vCPUs (AMD EPYC, Intel Xeon).", "r²SCAN relaxation of the stack in our DFT code, 10 runs (240 atoms): 89 to 199 s each on 16 vCPUs (Intel Xeon)."]}